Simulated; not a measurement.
{"formula": "LiAgOsBr6", "space_group": "P-31c", "property": "relaxed structure and formation energy", "method": {"name": "r²SCAN+rVV10", "program": "dft"}, "notes": ["A learned potential took the relaxation's first steps, and DFT finished it. No distortion of lower symmetry was looked for, except any that an order of spins or orbitals brings, so the crystal may be unstable against one.", "The values with spin–orbit coupling rest on a further run, with no atom moved and the spins started along c. All the others leave it out.", "The hull is built from a list of measured and predicted phases of these elements, in the same method. Most of those were relaxed by a learned potential and then loosely by DFT, which in a few left the potential's cell as it was.", "In our tests the cohesive energies of 22 transition metals missed by 0.4 eV per atom on average, and a compound carries its elements' errors in proportion.", "The formation energy is relative to bcc Li, fcc Ag, hcp Os and solid Br₂.", "Our list of phases has no other structure of this formula, so none was compared.", "Its two gaps alone don't show whether spin–orbit coupling has inverted the bands.", "Without a U, the gap in r²SCAN+rVV10 of a compound with moments on an open d shell can be several times too narrow.", "The magnetic orders were compared without spin–orbit coupling, which is strong on Os, and can change which is lowest.", "r²SCAN+rVV10 can choose the wrong magnetic order, or give one to a crystal that really has none."], "caution": "Some of these results are doubtful; see the notes after them.", "structure": {"cell": {"a": 6.593, "c": 12.081}, "sites": [["Li", "2c", "1/3", "2/3", 0.25], ["Ag", "2b", 0, 0, 0], ["Os", "2d", "2/3", "1/3", 0.25], ["Br", "12i", 0.0185, 0.3648, 0.6307]], "relaxed_in": "r²SCAN+rVV10", "before_relaxation": {"source": "a calculated one from the Alexandria database", "space_group": "P-31c", "cell": {"a": 6.712, "c": 12.279}, "sites": [["Li", "2c", "1/3", "2/3", 0.25], ["Ag", "2b", 0, 0, 0], ["Os", "2d", "2/3", "1/3", 0.25], ["Br", "12i", 0.0211, 0.3685, 0.6321]]}}, "values": {"formation_energy_eV_per_atom": -0.582, "energy_above_hull_meV_per_atom": 22, "cohesive_energy_eV_per_atom": 3.06, "band_gap_eV": 0.17, "gap_is_direct": false, "least_direct_gap_eV": 0.22, "density_g_per_cm3": 5.73, "volume_Å3_per_atom": 25.27, "magnetic_order": "antiferromagnetic", "kind_of_order_is_decided_in_this_method": true, "net_moment_μB_per_formula_unit": 0.0, "formation_energy_with_spin_orbit_eV_per_atom": -0.589, "band_gap_with_spin_orbit_eV": 0.1, "dimensions_of_bonding": 3, "is_polar": false, "nearest_neighbours_Å": {"Os–Br": 2.49, "Li–Br": 2.65, "Ag–Br": 2.83}, "neighbours": {"Li": "6 Br at 2.65 Å [LiBr₆ octahedron, angles 81 to 93°]", "Ag": "6 Br at 2.83 Å [AgBr₆ octahedron]", "Os": "6 Br at 2.49 Å [OsBr₆ octahedron]", "Br": "1 Os at 2.49 Å, 1 Li at 2.65 Å and 1 Ag at 2.83 Å"}, "shortest_distances_of_other_pairs_Å": {"Li–Os": 3.81}, "lowest_mixture_of_other_formulas": [{"formula": "OsBr4", "space_group": "Cmmm", "share_of_atoms": 0.556, "formation_energy_eV_per_atom": -0.218, "structure_is_by_analogy": true}, {"formula": "AgBr", "space_group": "Fm-3m", "share_of_atoms": 0.222, "formation_energy_eV_per_atom": -0.436, "structure_is_from": "the Materials Project"}, {"formula": "LiBr", "space_group": "Fm-3m", "share_of_atoms": 0.222, "formation_energy_eV_per_atom": -1.736, "structure_is_from": "the Materials Project"}], "energy_above_that_mixture_meV_per_atom": 22}, "notes_on_the_results": {"notes": ["Through its 6 Br, Li shares edges with 3 Os, and corners with 6 Ag. Through its 6 Br, Ag shares corners with 6 Li and 6 Os. Through its 6 Br, Os shares edges with 3 Li, and corners with 6 Ag.", "A distortion to a lower symmetry shifts atoms by up to 0.02 Å, which is averaged out in the structure that is given.", "The band gap is indirect, from Γ to a point near k = (0.22, 0.22, 0.26). The least direct gap lies at Γ. Here k is in the reciprocal axes of the conventional cell."], "on_the_method": {"known_error": "On compounds with a large volume per atom in our tests, it missed measured formation enthalpies by 0.06 eV per atom and volumes by 1.7% on average. Its competing phases and elements may have used any of our builds. Put on one zero, their energies agreed within 0.13 meV per atom in nine of ten, but about one magnetic run in fifty ended in another state."}}, "run_times": {"relaxation_and_ground_state": ["The learned potential PET-MAD, first guess at the structure, which DFT may not use (18 atoms): 12 s on 4 vCPUs (AMD EPYC).", "r²SCAN+rVV10 single point, 2 runs (18 atoms): 14 s (75 k-points, light settings) and 21 s (32 k-points, spin-polarised) on 4 vCPUs (Intel Xeon).", "r²SCAN+rVV10 single point, 20 runs (spin-polarised): from 6 s (18 atoms, 75 k-points, light settings) to 2.8 min (36 atoms, 128 k-points) on 16 vCPUs, summing to 16 min.", "r²SCAN+rVV10 relaxation, 2 runs (spin-polarised, 5 steps): 30 s (18 atoms, 144 k-points) and 1.8 min (36 atoms, 24 k-points) on 16 vCPUs (Intel Xeon).", "r²SCAN+rVV10 single point with band energies, 4 runs (18 atoms, spin-polarised): from 44 s (30 k-points, bands at 11 k-points) to 1.8 min (108 k-points, bands at 79 k-points) on 16 vCPUs (Intel Xeon), summing to 5.0 min.", "r²SCAN+rVV10+SOC single point with band energies, 2 runs (18 atoms, 30 k-points): 90 s (bands at 11 k-points) and 2.2 min (with a search for the band edges over many further k-points) on 16 vCPUs (Intel Xeon).", "Together these used 7.3 vCPU-hours."]}}